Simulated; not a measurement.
{"formula": "NbFeRuAl", "space_group": "F-43m", "property": "Mössbauer parameters", "of": {"nucleus": "99Ru"}, "method": {"name": "r²SCAN", "program": "dft", "known_error": "In our tests its isomer shifts missed 11 measured ones by 0.06 mm/s on average, of a range of 1.9."}, "notes": ["The parameters are for atoms at rest. Velocities are for the γ ray of 89.4 keV.", "The isomer shift is against Ru metal, from the density at the nucleus by a straight line that is fitted to the measured shifts of 11 sites. Four of those are complex ions, which we calculated in salts of our own choice.", "The remaining notes are on the crystal's structure and ground state.", "r²SCAN puts the magnetic metals Cr, Fe and Co too low in energy beside many of their compounds, so one that has been made can seem unstable, most of all where that element is among its competing phases.", "In an intermetallic compound, boride, carbide or silicide of a transition metal, the gap in r²SCAN can be too wide as well as too narrow."], "structure": {"cell": {"a": 6.032}, "sites": [["Nb", "4a", 0, 0, 0], ["Fe", "4c", 0.25, 0.25, 0.25], ["Ru", "4d", 0.75, 0.75, 0.75], ["Al", "4b", 0.5, 0.5, 0.5]], "relaxed_in": "r²SCAN", "starting_structure": "a calculated one from the Open Quantum Materials Database"}, "values": {"sites": {"Ru": {"isomer_shift_mm_per_s": -0.12, "quadrupole_coupling_mm_per_s": 0}}}, "ground_state": {"method": "r²SCAN", "program": "dft", "energy_above_hull_meV_per_atom": 36, "magnetic_order": "none"}, "notes_on_the_results": {"notes": ["By Löwdin's projections, Ru's d orbitals hold 7.46 electrons. These counts move charge from anions to cations, so they compare only between sites with like neighbours, and to about 0.03 electron."]}, "run_times": {"this_property": ["r²SCAN single point with electric field gradients (4 atoms, 9×9×9 k-mesh): 5 s on 4 vCPUs (AMD EPYC).", "r²SCAN single point (4 atoms, 9×9×9 k-mesh): 5 s on 4 vCPUs (AMD EPYC).", "Together these used 40 vCPU-seconds."]}}